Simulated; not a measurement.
{"formula": "Ag2FeSnS4", "space_group": "I-42m", "property": "lattice thermal conductivity", "of": {"temperature_K": 300}, "method": {"name": "the phonons' Boltzmann equation with three-phonon, four-phonon and isotope scattering but none by spins, and wave-like tunnelling between branches, on forces from r²SCAN", "program": "The DFT code, phono3py 4.13 and FourPhonon 1.3, with our own scripts for the force constants", "known_error": "In our test of r²SCAN near 300 K on 44 crystals that are bonded in three dimensions, it lay typically 13% above single crystals' measured values and 50% above polycrystals', and one in ten was off by a factor of 2. None of those was a metal or a magnet, or held hydrogen."}, "notes": ["The conductivity is a mean over directions, for the perfect lattice as it is at 0 K, whether or not that survives to this temperature.", "The force constants were fitted to the forces in 68 randomly displaced supercells, with Born charges found by perturbation theory with PBEsol+U, on the crystal as relaxed in that, with a U of 3.5 eV on Fe.", "The strongest bonds set the cubic forces' share, which says little of a loosely held atom.", "The carriers' medians are weighted by the heat that each mode carries, and that of the free path needn't be the product of the other two. These medians follow whichever modes still carry the heat, so more scattering can raise them.", "Branches are counted from the lowest at each wavevector.", "The phonons' mesh has 1,210 wavevectors, and a listed mode's share of the heat is that of all its equivalent wavevectors together. The modes nearest Γ also stand for the longer waves that the mesh misses, so their shares, and those of the lowest frequencies, depend on the mesh. The four-phonon rates are sampled at random, so the lifetime and share of a mode that is scattered mostly that way can be far off.", "Tunnelling between branches is in the conductivity, and is left out of the shares of the heat and of the medians.", "The grains' walls are taken to scatter every phonon. The values by axis within one grain have the bulk crystal's tunnelling.", "The heat capacity and the diffusivity too are the vibrations' alone.", "Wavevectors q are in the reciprocal axes of the conventional cell.", "The values leave out spin–orbit coupling.", "The remaining notes are on the crystal's structure and ground state.", "r²SCAN can choose the wrong magnetic order, or give one to a crystal that really has none."], "caution": "The crystal's structure or ground state is in some doubt; see the notes after the results.", "structure": {"cell": {"a": 5.542, "c": 11.906}, "sites": [["Ag", "4d", 0, 0.5, 0.25], ["Fe", "2a", 0, 0, 0], ["Sn", "2b", 0, 0, 0.5], ["S", "8i", 0.2407, 0.2407, 0.1139]], "relaxed_in": "r²SCAN", "starting_structure": "a calculated one from the Materials Project"}, "values": {"conductivity_W_per_m_K": 1.4, "conductivity_by_axis_W_per_m_K": {"a": 1.6, "b": 1.6, "c": 0.96}, "isotopically_pure_conductivity_W_per_m_K": 1.4, "conductivity_in_100_nm_grains_W_per_m_K": 0.99, "conductivity_by_axis_within_one_100_nm_grain_W_per_m_K": {"a": 1.2, "b": 1.2, "c": 0.64}, "frequency_below_which_heat_is_carried_in_100_nm_grains_cm-1": {"50%": 44, "90%": 151}, "percent_of_heat_by_the_lowest_three_branches_in_100_nm_grains": 52, "lattice_thermal_diffusivity_mm2_per_s": 0.83, "isochoric_heat_capacity_MJ_per_m3_K": 1.68, "heat_carriers": {"median_free_path_nm": 22, "median_speed_km_per_s": 1.8, "median_lifetime_ps": 10, "percent_of_heat_capacity_that_carries_half_the_heat": 0.63}, "frequency_below_which_heat_is_carried_cm-1": {"50%": 31, "90%": 100}, "percent_of_heat_by_frequency_cm-1": {"0 to 25": 44, "25 to 50": 24, "50 to 75": 14, "75 to 100": 9, "100 to 125": 1, "125 to 150": 2, "150 to 175": 1, "175 to 200": 0, "200 to 225": 2, "over 225": 4}, "percent_of_heat_by_branch": {"1": 24, "2": 22, "3": 20, "4": 2, "5": 2, "6": 2, "7 to 24": 28}, "modes_that_carry_the_most_heat": [{"branch": 1, "at": "q = (1/11, 0, 0)", "equivalent_wavevectors": 4, "frequency_cm-1": 11, "speed_km_per_s": 2.1, "lifetime_ps": 190, "percent_of_heat": 9.3}, {"branch": 3, "at": "q = (1/11, 0, 0)", "equivalent_wavevectors": 4, "frequency_cm-1": 21, "speed_km_per_s": 3.6, "lifetime_ps": 37, "percent_of_heat": 5.3}, {"branch": 3, "at": "q = (1/11, 0, 1/5)", "equivalent_wavevectors": 8, "frequency_cm-1": 31, "speed_km_per_s": 3.6, "lifetime_ps": 14, "percent_of_heat": 3.5}, {"branch": 2, "at": "q = (1/11, 1/11, 0)", "equivalent_wavevectors": 4, "frequency_cm-1": 18, "speed_km_per_s": 2.2, "lifetime_ps": 67, "percent_of_heat": 3.0}, {"branch": 3, "at": "q = (0, 0, 1/5)", "equivalent_wavevectors": 2, "frequency_cm-1": 23, "speed_km_per_s": 4.0, "lifetime_ps": 30, "percent_of_heat": 2.7}, {"branch": 2, "at": "q = (1/11, 0, 1/5)", "equivalent_wavevectors": 8, "frequency_cm-1": 18, "speed_km_per_s": 2.0, "lifetime_ps": 36, "percent_of_heat": 2.6}, {"branch": 1, "at": "q = (1/11, 0, 1/5)", "equivalent_wavevectors": 8, "frequency_cm-1": 12, "speed_km_per_s": 1.4, "lifetime_ps": 61, "percent_of_heat": 2.4}, {"branch": 2, "at": "q = (1/11, 0, 0)", "equivalent_wavevectors": 4, "frequency_cm-1": 13, "speed_km_per_s": 2.0, "lifetime_ps": 52, "percent_of_heat": 2.2}], "heat_capacity_weighted_anharmonic_linewidth_percent_of_frequency": 3.9, "cubic_forces_at_classical_thermal_displacements_percent_of_harmonic": 23, "four_phonon_percent_of_heat_carrying_phonons_scattering": 31, "tunnelling_percent_of_conductivity": 9}, "ground_state": {"method": "r²SCAN", "program": "dft", "energy_above_hull_meV_per_atom": 26, "magnetic_order": "antiferromagnetic"}, "notes_on_the_results": {"notes": ["The forces are those of the antiferromagnetic state that was calculated, at 0 K. Its spins then have less symmetry than the crystal, so the fit averages the force constants over their domains, and misses the harmonic forces by 1.1%. Heat that the spins carry is left out, and so is their scattering of phonons. That scattering would lower the lattice's part, above all where the spins are disordered. In our test at 300 K, MnF₂, MnO and MnTe, and NiO and Fe₂O₃ with a U, came out at 0.7 to 1.4 times their measured conductivities, but Cr₂O₃ at 3.4 times.", "The conductivity would be 47% higher without four-phonon scattering, and unchanged in the relaxation-time approximation.", "Our own correction for the longest sound waves, which phono3py's mesh samples poorly, gives 14% of the conductivity.", "Tunnelling isn't calculated again for the mean values without four-phonon scattering, with one isotope of each element and in grains, but is held at 0.13 W/(m K).", "By the fitted force constants, the lowest optical mode at Γ is 53 cm⁻¹, moving the atoms mostly perpendicular to c, with 48% of its kinetic energy on Ag, 27% on Sn, 13% on S and 11% on Fe; and the lowest mode of the waves that double the cell, at q = (1/2, 0, 1/2), is 31 cm⁻¹, moving the atoms mostly perpendicular to c, with 78% of its kinetic energy on Ag and 14% on S. Under 40 cm⁻¹ the fit can be off by tens of cm⁻¹, and can hide a weak instability.", "A separate calculation of its harmonic spectrum, by frozen waves, found no imaginary mode at its own wavevectors.", "The remaining notes are on the crystal's structure and ground state.", "Without a U, the gap in r²SCAN of a compound with moments on an open d shell can be several times too narrow."]}, "run_times": {"this_property": ["Drawing of randomly displaced supercells: 1 s on 4 vCPUs (AMD EPYC).", "r²SCAN single point, 72 runs (spin-polarised): from 22 s (48 atoms, 6 k-points) to 3.4 min (64 atoms, 2×2×2 k-mesh) on 16 vCPUs, summing to 78 min.", "PBEsol+U single point, 4 runs (16 atoms, spin-polarised): from 12 s (24 k-points, light settings) to 20 s (30 k-points) on 4 vCPUs (AMD EPYC), summing to 66 s.", "PBEsol+U single point, 2 runs (16 atoms, spin-polarised): 22 s (120 k-points) and 25 s (160 k-points) on 16 vCPUs (AMD EPYC).", "PBEsol+U search for the lowest filling of the orbitals, 2 runs (16 atoms, spin-polarised, light settings): 11 s (15 k-points) and 12 s (12 k-points) on 4 vCPUs (AMD EPYC).", "PBEsol+U relaxation (16 atoms, 64 k-points, spin-polarised, 6 steps): 25 s on 16 vCPUs (AMD EPYC).", "PBEsol+U single point with band energies, 2 runs (16 atoms, 120 k-points, spin-polarised): 14 s (bands at 5 k-points) and 54 s (bands at 140 k-points) on 16 vCPUs (AMD EPYC).", "PBEsol+U DFPT permittivity and Born charges with their ground state (16 atoms, 120 k-points, 672-point k-mesh for the field's response in a reduced basis, spin-polarised): 24 min on 32 vCPUs (Intel Xeon).", "phono3py and FourPhonon, phonon Boltzmann transport with three-phonon scattering and randomly sampled four-phonon processes, after a fit of force constants to given forces (8 atoms, 1,210 three-phonon q-points): 2.1 min on 16 vCPUs (AMD EPYC).", "Together these used 35 vCPU-hours."]}}